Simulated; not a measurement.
{"formula": "YMnAl3", "space_group": "Pnma", "property": "Bader charges", "method": {"name": "r²SCAN, with Bader's analysis of the density", "program": "our DFT code", "known_error": "In our tests on over 100 crystals, our DFT code's and VASP's mean charges of an element differed by 0.01 e in the median, and by about 0.3 e at most, in perchlorates, where our DFT code's match a calculation with all the electrons."}, "notes": ["Sites are numbered by element in the order of the structure's list, and are given only where an element's atoms differ by 0.05 e or more.", "A Bader charge is not an oxidation state: in a salt it's usually smaller, and in an alloy it also counts how the atoms share the space.", "Our own script averages the atoms' charges, and gives any maximum of the density on a bond between two like atoms of a non-metal or metalloid to those atoms.", "Electrons between the atoms, as in an electride, count as an atom's unless the density has a maximum there.", "The remaining notes are on the crystal's structure and ground state.", "r²SCAN can give a metal moments that are too large, or that the real one lacks, and can choose the wrong order."], "values": {"mean_charges_e": {"Y": 1.5, "Mn": -2.15, "Al": 0.22}, "charges_of_unlike_sites_e": {"Al1": 0.34, "Al2": -0.04, "Al3": 0.35}, "mean_basin_volumes_Å3": {"Y": 17.5, "Mn": 24.6, "Al": 17.2}}, "structure": {"cell": {"a": 8.41, "b": 4.108, "c": 10.843}, "sites": [["Y", "4c", 0.1898, 0.25, 0.0126], ["Mn", "4c", 0.1177, 0.25, 0.365], ["Al", "4c", 0.058, 0.25, 0.5926], ["Al", "4c", 0.353, 0.25, 0.7227], ["Al", "4c", 0.3932, 0.25, 0.2823]], "relaxed_in": "r²SCAN", "starting_structure": "a calculated one from the Alexandria database"}, "ground_state": {"method": "r²SCAN", "program": "our DFT code", "energy_above_hull_meV_per_atom": 114, "magnetic_order": "ferromagnetic"}, "run_times": {"this_property": ["Our DFT code, r²SCAN single point with Bader charges (20 atoms, 240 k-points, spin-polarised): 1.7 min on 16 vCPUs (Intel Xeon)."]}}